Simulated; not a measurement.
{"defect": "a vacancy of O", "passivant": "2 F", "place": "1.9 Å into the amorphous SiO₂ from interface 1, orthorhombic Hf₀.₅Zr₀.₅O₂(100) under amorphous SiO₂", "stack": "orthorhombic Hf₀.₅Zr₀.₅O₂(100) on amorphous SiO₂", "series": ["the passivants of one O vacancy (at O254, a vacancy of O) in a stack of orthorhombic Hf₀.₅Zr₀.₅O₂(100) on amorphous SiO₂, by the passivant", "2 F at the O vacancy of amorphous SiO₂ in a stack of orthorhombic Hf₀.₅Zr₀.₅O₂(100) on amorphous SiO₂, by its depth at interface 1, orthorhombic Hf₀.₅Zr₀.₅O₂(100) under amorphous SiO₂"], "model": "The clean cell has 261 atoms and is 11.3 × 11.3 Å in the plane. It repeats 13 Å of orthorhombic Hf₀.₅Zr₀.₅O₂ and 13 Å of amorphous SiO₂, with no vacuum. The periodic stack has 13 Å of orthorhombic Hf₀.₅Zr₀.₅O₂(100), at its own lattice, and 13 Å of amorphous SiO₂, with two abrupt interfaces and no hydrogen. The crystal's longest axis is normal to the interfaces, so it is polarised along them, and not across them. The glass was melted and quenched between the crystal's faces, with springs to keep the crystal whole, on the learned potential NEP89, and then annealed on the learned potential PET-MAD, while a restraint kept the layers from polarising along the normal. This one was chosen from 8 that r²SCAN relaxed, by their energies, gaps, built-in fields and odd coordinations. It was made with Hf, of which Zr then replaced half, in an ordered pattern. r²SCAN aged it by keeping whichever of 252 local disturbances lowered it, and relaxed its atoms and its period. It is one model of many possible local structures.", "method": "Plane-wave PAW DFT in our DFT code, with waves that fade out about a cutoff of 510 eV and end at 561, the one k-point (¼, ¼, ¼) and 0.01 eV of Gaussian smearing. The meta-GGA r²SCAN and the screened hybrid HSE06 each relaxed all the atoms, at a fixed lattice. The learned potential PET-MAD, which knows no charge, relaxed 48 starts of the bare defect and 56 with the passivant, and proposed their forms. Rough neutral single points, and then the relaxed states' orbitals, suggested which charges could be stable with the Fermi level between about -0.5 and 6.9 eV on HSE06's scale below. No charge past ±4 was tried, nor past ±2 in a cell that differs from the clean one only by an O atom or an added H. r²SCAN relaxed the likeliest forms, and any that were built by rule, with the charge +2, +1 or 0 when bare and 0 with the passivant. In each charge that the bare defect or the passivated one held, it also relaxed any new form among the lowest two that another learned potential found from those forms and 32 or more distortions. For the bare and the passivated defect that search had two rounds, whose starts and forms are counted together, repeats included. The second had more and other distortions, and handed up to twice as many forms to r²SCAN. HSE06 relaxed the lowest of them, and further starts. Each charge's lowest state was then solved again with a free spin and a search for lower electronic states. A charge counts only if it stays at the defect, and its periodic images are removed by this study's own solution of Komsa and Pasquarello's model for layered dielectrics. The single points are only of the charges that HSE06 holds. So small a cell can't show a shallow level. A layer's band edges are calculated apart, in the same functional on a k-mesh, and lined up by the potential at its inner atoms. They are the bulk material's, and lack a thin layer's confinement, though a monolayer's are those of the lone sheet. A crystal's have r²SCAN's shift from spin–orbit coupling, which nothing else has, and a glass's lie in the tails of its bands. No energy has vibrations or temperature.", "known_errors": "Against 10 measured activation energies of H₂'s reaction with dangling bonds and of the H's loss, with zero-point terms, HSE06 was 0.35 eV off on average (16% of their size). That missed our marks, but beat predicting no change between like cases. The others' mean misses were: HISS 0.36 eV (17%), r²SCAN 0.39 eV (18%). At the Si and Ge of a channel, its barriers counted from H₂ in the gas were on average 0.33 eV too low (21%), and its energies to free an H atom 0.48 eV too high (18%). Some of the measured barriers count from H₂ dissolved in the oxide, which could move that first error by 0.1 eV (6%) either way. Those are all in Si, SiGe, SiC or SiO₂, and no other material's, passivant's or step's energy was checked. r²SCAN's anharmonic X–H stretches were on average 2.6% from 12 measured ones, some of them on free surfaces. That failed our check, as it did no better between like cases than predicting no change. Against 10 measured levels of dangling bonds at Si and SiC under SiO₂, HSE06 was 0.58 eV off on average (28% of the gap). That failed our check, as it did no better between like cases than predicting no change. On Si its +1/0 levels were on average 0.31 eV too low (28%), and its 0/−1 levels 0.13 eV too high (12%). On SiC those of a C adatom over a second-layer C, which may not be the measured centre, were 2.01 eV too high (62%). Against 46 measured levels of main-group defects in bulk crystals, placed in the middle of such stacks' channels, HSE06 gave a value for 43, and was 0.13 eV off on average (7% of the gap). That missed our marks, but beat predicting no change between like cases. Against 24 measured levels of transition metals placed likewise, HSE06 was 0.18 eV off on average (13% of the gap). That passed our check. Against 9 measured levels in insulators, which are less surely assigned, HSE06 gave a value for 7, and was 0.54 eV off on average (8% of the insulator's calculated gap), mostly too low. That missed our marks, but beat predicting no change between like cases. Against 36 measured valence offsets at insulators, HSE06 was 0.73 eV off on average (36% of their size), mostly too low. That missed our marks, but beat predicting no change between like cases. HSE06's isotropic hyperfine couplings were a median of 22% from 9 measured ones. That missed our marks, but beat predicting no change between like cases. A 4×4 k-mesh moved r²SCAN's formation energies of seven defects by up to 0.03 eV (about 1%) in a stack on Si that is 12 Å wide, and a Si vacancy's by 0.18 eV (about 5%) in one of 11 Å. The search for forms had one round unless the method says two, and it can miss a lower one, above all in a glass. After one round, a harder search put some charge over 0.1 eV lower in r²SCAN in 18 of 70 random defects, by 0.55 eV on average (19% of those formation energies) and up to 1.3. After two, a third round did so in 8 of 50 others, by 0.47 eV on average (23% of those formation energies) and up to 1.0. A state with fewer than two unpaired electrons had our DFT code's light search for lower electronic states, and its standard one lowered none of 180 such states. In 139 defects, VASP's r²SCAN levels on the same structures differed by 0.02 eV on average (0.8% of the first layer's HSE06 gap). In 73 cases drawn at random, a wider search from another seed found a passivated form over 0.1 eV lower in r²SCAN for 21, by up to 3.44 eV (74% of its binding energy). In 69 cases, VASP's r²SCAN binding energy on the same structures differed by 0.03 eV on average (0.5%).", "notes": ["The lone interstitial: In HSE06's charge −1 it brings the new bond Si164–F262. Charge +1 is lower in part of the gap, with holes in a new bond between two of the stack's anions beside the F.", "Where a charge has rebonded, that goes into its binding and reaction energies too.", "Bare: In HSE06's charge +2 every held start rebonded, so that the defect left the site at which it was made, or spread into the glass. A level to a charge that stayed includes that rearrangement, which needn't be undone when the carrier returns.", "Bare: In r²SCAN charge +2 lies 0.37 eV lower, by its relaxation alone, once the defect has moved to a site nearby, which isn't counted here.", "Bare: In charge +2 the atoms ended in different forms in HSE06 and r²SCAN, so part of their difference is one of structure.", "Bare: The defect may have further levels in its own layer's wider gap, since a charge whose orbital lies in the bands of orthorhombic Hf₀.₅Zr₀.₅O₂ can't be kept on it here.", "With the passivant: No other charge was run, as no form had an orbital at the defect that could take one in that range. This cell can't show a shallow level.", "With the passivant: The defect may have further levels in its own layer's wider gap, since a charge whose orbital lies in the bands of orthorhombic Hf₀.₅Zr₀.₅O₂ can't be kept on it here.", "Bare: In HSE06's charge +2 the atoms that have moved or rebonded reach nearly or right across the cell, so that form may need its own periodic images. "], "conventions": "Edges, levels and orbitals count from each functional's own valence edge of orthorhombic Hf₀.₅Zr₀.₅O₂, where that layer comes nearest to the bare defect, though a lone interstitial inside that layer counts from the edge at its own place. A built-in field makes that edge vary with depth, which moves any energy that changes the charge. A binding energy is what it takes to remove the passivant, and a reaction energy is negative where passivation gives energy off. An energy at an edge or at mid-gap has the Fermi level there in orthorhombic Hf₀.₅Zr₀.₅O₂, and each defect in its lowest held charge. Atoms keep their numbers in the clean stack, added ones follow those, and z runs across the layers. Each near atom is at its periodic image nearest the defect, so a bond may cross the cell's edge. An IAO charge is an atom's charge in our DFT code's intrinsic atomic orbitals.", "band_edges_eV": {"HSE06": {"orthorhombic Hf₀.₅Zr₀.₅O₂": {"valence": 0.0, "conduction": 5.57}, "amorphous SiO₂": {"valence": -0.52, "conduction": 6.95}}, "HISS": {"orthorhombic Hf₀.₅Zr₀.₅O₂": {"valence": 0.0, "conduction": 6.44}, "amorphous SiO₂": {"valence": -0.56, "conduction": 7.98}}, "TASK": {"orthorhombic Hf₀.₅Zr₀.₅O₂": {"valence": 0.0, "conduction": 5.2}, "amorphous SiO₂": {"valence": -0.51, "conduction": 7.99}}, "r²SCAN": {"orthorhombic Hf₀.₅Zr₀.₅O₂": {"valence": 0.0, "conduction": 4.45}, "amorphous SiO₂": {"valence": -0.42, "conduction": 5.94}}, "G₀W₀ from HSE06, in the bulk crystal, on HSE06's scale, with no like correction to the defect's levels": {"known_error": "G₀W₀'s edges aren't shown to be better than the hybrids'. It has no vertex terms or vibrations, its gap of Si is 1.41 eV, or 26% over the 1.12 measured at room temperature, and a start from r²SCAN made seven crystals' gaps 6 to 15% narrower.", "orthorhombic Hf₀.₅Zr₀.₅O₂": {"valence": -0.77, "conduction": 5.62}}}, "binding_energy_eV": {"against 2 free F atoms": {"with both in charge 0": {"HSE06": 8.96, "HISS": 9.3, "r²SCAN": 9.43}, "at the valence edge": {"HSE06": 4.09, "HISS": 3.26, "r²SCAN": 6.73}, "at mid-gap": {"HSE06": 8.96, "HISS": 9.3, "r²SCAN": 9.43}, "at the conduction edge": {"HSE06": 8.96, "HISS": 9.3, "r²SCAN": 9.43}}, "against 2 separate atoms of interstitial F, as found at one place 5.9 Å into the amorphous SiO₂": {"at the valence edge, with that as the fluoride ion": {"HSE06": 5.68, "r²SCAN": 6.31}, "at mid-gap, with that as the fluoride ion": {"HSE06": 4.98, "r²SCAN": 4.56}, "at the conduction edge, with that as the fluoride ion": {"HSE06": -0.59, "r²SCAN": 0.1}, "at the valence edge, with that in its lowest charge, which in HSE06 is +1": {"HSE06": -0.46, "r²SCAN": 3.39}}}, "reaction_energy_at_mid-gap_eV": {"exchanging atoms with F₂ molecules": {"HSE06": -7.4, "HISS": -8.0, "r²SCAN": -7.72}, "from 2 HF, giving off H₂": {"HSE06": -1.59, "HISS": -1.92, "r²SCAN": -2.08}}, "effect on the gap of orthorhombic Hf₀.₅Zr₀.₅O₂": {"bare, it has a deep level in the gap, with a charge that has rebonded; with the passivant, it is neutral across the gap": ["HSE06", "HISS"], "bare, it has a deep level in the gap; with the passivant, it is neutral across the gap": ["r²SCAN"]}, "lowest_held_charges_as_the_Fermi_level_rises_through_that_gap": {"bare": {"HSE06": ["+2", "0"], "HISS": ["+2", "0"], "TASK": ["+2", "0"], "r²SCAN": ["+2", "0"]}, "passivated": {"HSE06": ["0"], "HISS": ["0"], "r²SCAN": ["0"]}}, "charge_transition_levels_eV": {"bare": {"+2/+1, which are never the lowest together in HSE06": {"HSE06": 3.71, "HISS": 4.2, "TASK": 3.76, "r²SCAN": 2.37}, "+2/0": {"HSE06": 2.43, "HISS": 3.02, "TASK": 2.0, "r²SCAN": 1.35}, "+1/0, which are never the lowest together in HSE06": {"HSE06": 1.15, "HISS": 1.84, "TASK": 0.24, "r²SCAN": 0.33}}, "passivated": "No deep level was found."}, "agreement_of_the_functionals": {"spread_of_the_binding_energy_at_mid-gap": "0.47 eV, or 5% of HSE06's binding energy", "all_give_the_reaction_with_the_elements_one_sign": true, "all_give_one_effect_on_the_gap": false}, "bare_at_mid-gap_in_HSE06": [{"charge": "0", "net_spin_moment_mu_B": 0, "atoms": [{"atom": "Si169", "bonds_angstrom": {"O233": 1.626, "O214": 1.639, "O242": 1.702, "Si162": 2.403}, "bond_angles_degrees": [98.2, 98.5, 103.7, 105.0, 113.9, 132.4], "iao_charge": 1.29, "iao_charge_in_the_clean_stack": 1.77}, {"atom": "Si162", "bonds_angstrom": {"O235": 1.62, "O209": 1.625, "O210": 1.632, "Si169": 2.403}, "bond_angles_degrees": [105.0, 108.0, 108.4, 110.3, 112.1, 113.0], "iao_charge": 1.43, "iao_charge_in_the_clean_stack": 1.83}], "distances_across_the_defect_angstrom": {"Si169–Si162": 2.4}, "new_bonds_angstrom": {"Si162–Si169": 2.4}, "largest_move_of_a_host_atom_angstrom": {"within 5 Å": 0.53, "beyond": 0.3}, "included_correction_for_periodic_images_eV": 0.0}], "passivated_in_HSE06": [{"charge": "0", "net_spin_moment_mu_B": 0, "atoms": [{"atom": "F262", "bonds_angstrom": {"Si169": 1.648}, "iao_charge": -0.55}, {"atom": "F263", "bonds_angstrom": {"Si162": 1.678, "Si169": 1.763}, "bond_angles_degrees": [142.6], "iao_charge": -0.43}, {"atom": "Si169", "bonds_angstrom": {"O233": 1.605, "O214": 1.615, "F262": 1.648, "F263": 1.763, "O242": 1.781}, "iao_charge": 1.81, "iao_charge_in_the_clean_stack": 1.77}, {"atom": "Si162", "bonds_angstrom": {"O235": 1.582, "O209": 1.593, "O210": 1.595, "F263": 1.678}, "bond_angles_degrees": [96.4, 106.1, 107.0, 110.1, 112.4, 122.6], "iao_charge": 1.87, "iao_charge_in_the_clean_stack": 1.83}], "distances_across_the_defect_angstrom": {"Si169–Si162": 3.26}, "new_bonds_angstrom": {"Si162–F263": 1.68, "Si169–F262": 1.65, "Si169–F263": 1.76}, "largest_move_of_a_host_atom_angstrom": {"within 5 Å": 0.29, "beyond": 0.18}, "included_correction_for_periodic_images_eV": -0.01, "near_atoms_angstrom": {"F263": [0.8, 0.03, 0.5], "F262": [-1.04, -0.13, -0.8], "Si169": [0.52, 0.2, -1.23], "Si162": [0.42, -0.92, 1.82], "O233": [0.77, -1.19, -1.99], "O210": [-1.17, -0.91, 1.96], "O214": [0.09, 1.44, -2.18], "O242": [2.24, 0.61, -1.32], "O235": [0.92, -2.38, 1.48], "O209": [1.13, -0.01, 2.91], "O194": [-0.04, 2.28, 2.42], "O213": [-2.18, 2.35, 0.9], "O141": [3.35, -0.3, 0.9], "Si154": [3.54, 0.83, -0.25], "Hf46": [-0.88, -2.2, -2.89], "Si185": [0.26, 1.2, 3.59], "O121": [-1.64, -0.4, -3.49], "O241": [-3.48, 1.24, -1.38], "Zr41": [-1.79, 1.67, -3.1], "O237": [3.33, 2.21, 0.56], "O243": [-2.44, -2.86, -1.97]}}], "higher_forms_with_the_passivant": {"charge 0": {"r²SCAN": [{"eV_higher": 0.2, "net_spin_moment_mu_B": 0, "new_bonds_angstrom": {"Hf46–F262": 2.46, "Hf49–O250": 2.54, "Si162–O202": 1.61, "Si169–F262": 1.71, "Si169–F263": 1.57, "Si186–O244": 1.75}, "broken_bonds_angstrom": {"Hf46–O98": 2.83, "Si186–O202": 3.0}}, {"eV_higher": 0.23, "net_spin_moment_mu_B": 0, "new_bonds_angstrom": {"Si162–O202": 1.61, "Si169–F262": 1.6, "Si169–F263": 1.55, "Si186–O244": 1.74}, "broken_bonds_angstrom": {"Si169–O242": 2.52, "Si186–O202": 3.0}}]}}, "run_times": ["r²SCAN relaxation in our DFT code, 44 runs (260 to 262 atoms): 142 to 1,425 s each on 16 vCPUs (AMD EPYC, AMD EPYC 9755, AMD EPYC 9R45, Intel Xeon, Intel Xeon 6975P-C, Intel Xeon Platinum 8375C).", "search of the defect's forms with the learned potential PET-MAD, 6 runs (260 to 262 atoms): 276 to 654 s each on 16 vCPUs (AMD EPYC, Intel Xeon).", "r²SCAN single point with a search for lower states in our DFT code, 6 runs (260 to 262 atoms): 239 to 1,043 s each on 16 vCPUs (AMD EPYC, Intel Xeon, Intel Xeon 6975P-C).", "r²SCAN rough single points on the proposed forms in our DFT code, 16 runs (260 to 262 atoms): 128 to 1,507 s each on 16 vCPUs (AMD EPYC 9755, Intel Xeon).", "relaxations with a learned potential, and not DFT, 14 runs (260 to 262 atoms): 6 to 19 s each on one shared H100.", "HSE06 relaxation in our DFT code, 4 runs (260 to 262 atoms): 552 to 996 s each on 16 vCPUs (AMD EPYC, Intel Xeon).", "HSE06 single point with a search for lower states in our DFT code (261 atoms): 51 s on one H200.", "HSE06 relaxation in our DFT code, 5 runs (260 to 262 atoms): 18 to 49 s each on one H100.", "HSE06 single point with a search for lower states in our DFT code, 4 runs (260 to 262 atoms): 48 to 55 s each on one H100.", "HISS single point with a search for lower states in our DFT code, 5 runs (260 to 262 atoms): 64 to 83 s each on one H100.", "TASK single point with a search for lower states in our DFT code, 3 runs (260 atoms): 19 to 22 s each on one H100.", "TASK single point with a search for lower states in our DFT code (261 atoms): 261 s on 16 vCPUs (AMD EPYC).", "r²SCAN relaxation in our DFT code, 11 runs (261 to 262 atoms): 13 to 22 s each on one H100.", "r²SCAN single point with a search for lower states in our DFT code, 4 runs (262 atoms): 17 to 42 s each on one H100.", "HSE06 relaxation in our DFT code (262 atoms): 957 s on 32 vCPUs (Intel Xeon).", "HSE06 single point with a search for lower states in our DFT code, 3 runs (262 atoms): 1,470 to 2,971 s each on 32 vCPUs (Intel Xeon)."]}